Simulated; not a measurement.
{"formula": "CsCrH4", "space_group": "C2/m", "property": "refractive index and optical absorption", "method": {"name": "r²SCAN by independent particles, moved to HSE06's gap, without excitons, local fields, phonons or spin–orbit coupling", "program": "dft", "known_error": "We have no test on magnets, and in our tests on 54 other crystals with direct gaps over 1.2 eV, it missed the refractive index measured below the gap by 3% on average."}, "notes": ["In a magnet one shift for all transitions is crude, and those within an ion's own shell, which colour many such crystals, are missing.", "HSE06 can open a false gap in a magnetic chalcogenide, pnictide or intermetallic compound of V, Cr, Fe, Co or Ni that is really a metal, or make a real gap far too wide: in one of our tests three times the measured one.", "The onsets share the error of HSE06's gap. In our tests on 44 magnetic insulators of 3d metals, HSE06 missed the measured gap, mostly an edge of absorption, by 0.7 eV on average, and was usually too wide.", "Coordinates of k are in the reciprocal axes of the conventional cell.", "The remaining notes are on the crystal's structure and ground state.", "r²SCAN can choose the wrong magnetic order, or give one to a crystal that really has none."], "caution": "The crystal's structure or ground state is in some doubt; see the notes after the results.", "structure": {"cell": {"a": 12.503, "b": 6.419, "c": 4.801, "beta": 104.6}, "sites": [["Cs", "4i", 0.1807, 0, 0.1477], ["Cr", "4i", 0.4651, 0, 0.7116], ["H", "4g", 0, 0.3191, 0], ["H", "4i", 0.3353, 0, 0.7388], ["H", "8j", 0.0854, 0.3365, 0.5694]], "relaxed_in": "r²SCAN", "starting_structure": "a calculated one from the Alexandria database"}, "values": {"refractive_index_at_long_wavelengths": 1.91, "electronic_permittivity": 3.66, "refractive_index_at_589_nm": 2.03, "refractive_index_at_589_nm_by_polarisation": {"along b": 1.86, "perpendicular to the bc plane": 1.88, "along c": 2.33}, "birefringence_at_long_wavelengths": 0.332, "birefringence_at_589_nm": 0.471, "abbe_number": 6.4, "onset_of_direct_absorption_at_1_per_μm_eV": 2.83, "onset_above_band_gap_eV": 0.2, "onset_of_direct_absorption_at_10_per_μm_eV": 2.88, "direct_absorption_at_589_nm_per_μm": 0, "efficiency_of_an_ideal_solar_cell_0.5_μm_thick_by_direct_absorption_percent": 6.2}, "ground_state": {"method": "r²SCAN", "program": "dft", "energy_above_hull_meV_per_atom": 32, "magnetic_order": "antiferromagnetic"}, "notes_on_the_results": {"notes": ["Every transition is moved up by 1.13 eV, which makes the least direct gap 2.83 eV, as in HSE06. The band gap in HSE06 is 2.63 eV, and without phonons nothing is absorbed between the two.", "The transition across r²SCAN's least direct gap, at the zone-boundary point k = (1, 0, −0.5), is weak: its Kane energy 2|p|²/m is 0.06 eV, as a mean over polarisations. The first transition at that point whose mean Kane energy is 1 eV or more lies 1.98 eV higher. But absorption is strong just above that gap, so the transition across the least direct gap doesn't describe the edge.", "Some polarisation reaches 1 per μm at 2.83 eV, and at 3.00 eV all of them do, a spread of 0.17 eV. The first polarisation lies perpendicular to the ab plane and the last nearly perpendicular to the bc plane, 83° apart.", "Up to 10 eV, the mean ε₂, smoothed by 0.1 eV, has 6 peaks, of which the lowest in energy and the most prominent are 3.1 at 3.0 eV, 2.9 at 4.7 eV, 4.8 at 7.0 eV and 3.4 at 8.6 eV.", "Sunlight (AM1.5G) offers 4.7 mA/cm² above the band gap of 2.63 eV, of which a film 500 nm thick on a mirror, with no reflection at its front, absorbs 2.9 by direct transitions. With only the radiative loss of a perfect absorber with that gap, a film's efficiency would be 6.2%.", "The remaining notes are on the crystal's structure and ground state.", "Without a U, the gap in r²SCAN of a compound with moments on an open d shell can be several times too narrow."]}, "run_times": {"this_property": ["HSE06 single point with band energies (12 atoms, 48 k-points, bands at 3 k-points, spin-polarised): 34 s on 16 vCPUs (Intel Xeon).", "r²SCAN single point with independent-particle optics (12 atoms, 192 k-points, 96-point k-mesh for the optics, 77 bands, k·p interpolation between the k-points, spin-polarised): 36 s on 16 vCPUs (Intel Xeon).", "r²SCAN single point with independent-particle optics (12 atoms, 192 k-points, 1 k-point for the optics, 29 empty bands, spin-polarised): 35 s on 16 vCPUs (Intel Xeon).", "Together these used 28 vCPU-minutes."]}}